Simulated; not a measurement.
{"formula": "AgCu2MgO2(SeO4)2", "space_group": "P1", "property": "Bader charges", "method": {"name": "r²SCAN+U (U = 3 eV on Cu), with Bader's analysis of the density", "program": "our DFT code", "known_error": "In our tests on over 100 crystals, our DFT code's and VASP's mean charges of an element differed by 0.01 e in the median, and by about 0.3 e at most, in perchlorates, where our DFT code's match a calculation with all the electrons."}, "notes": ["Sites are numbered by element in the order of the structure's list, and are given only where an element's atoms differ by 0.05 e or more.", "A Bader charge is not an oxidation state: in a salt it's usually smaller, and in an alloy it also counts how the atoms share the space.", "Our own script averages the atoms' charges, and gives any maximum of the density on a bond between two like atoms of a non-metal or metalloid to those atoms.", "The remaining notes are on the crystal's structure and ground state.", "In our tests on ten oxides and oxychlorides of divalent Cu, the gap in r²SCAN with a U missed measured ones by 0.4 eV on average, and was from 1.0 too narrow to 0.4 too wide.", "r²SCAN+U can choose the wrong magnetic order, or give one to a crystal that really has none.", "Where Cu is beyond divalent, the gap and the moments can be false: r²SCAN with a U gave both to LaCuO₃, whose films are paramagnetic metals (Wang et al., arXiv:2504.07369, 2025)."], "caution": "The crystal's structure or ground state is in some doubt; see the notes after the results.", "structure": {"cell": {"a": 5.743, "b": 5.965, "c": 7.289, "alpha": 101.9, "beta": 100.31, "gamma": 113.82}, "sites": [["Ag", "1a", 0, 0, 0], ["Cu", "1a", 0.4074, 0.359, 0.4421], ["Cu", "1a", 0.903, 0.8523, 0.4225], ["Mg", "1a", 0.9709, 0.451, 0.605], ["Se", "1a", 0.3204, 0.6684, 0.1349], ["Se", "1a", 0.4902, 0.0523, 0.7528], ["O", "1a", 0.0948, 0.2115, 0.498], ["O", "1a", 0.1712, 0.5264, 0.9004], ["O", "1a", 0.1829, 0.8284, 0.623], ["O", "1a", 0.2082, 0.8675, 0.2248], ["O", "1a", 0.2232, 0.4293, 0.2397], ["O", "1a", 0.5005, 0.1789, 0.973], ["O", "1a", 0.5971, 0.2835, 0.6407], ["O", "1a", 0.6463, 0.8201, 0.1812], ["O", "1a", 0.6843, 0.9145, 0.7268], ["O", "1a", 0.727, 0.5057, 0.4022]], "relaxed_in": "r²SCAN+U (U = 3 eV on Cu)", "starting_structure": "a calculated one from the Materials Project"}, "values": {"mean_charges_e": {"Ag": 0.76, "Cu": 1.31, "Mg": 1.77, "Se": 2.95, "O": -1.1}, "charges_of_unlike_sites_e": {"O1": -1.19, "O2": -1.18, "O3": -1.19, "O4": -1.09, "O5": -1.02, "O6": -1.01, "O7": -1.13, "O8": -1.07, "O9": -1.08, "O10": -1.07}, "mean_basin_volumes_Å3": {"Ag": 20.3, "Cu": 10.0, "Mg": 5.1, "Se": 8.4, "O": 15.2}}, "ground_state": {"method": "r²SCAN+U", "program": "our DFT code", "energy_above_hull_meV_per_atom": 121, "magnetic_order": "antiferromagnetic", "kind_of_order_is_decided_in_this_method": false}, "notes_on_the_results": {"notes": ["The remaining notes are on the crystal's structure and ground state.", "The crystal's relaxation began in space group Cm with 16 atoms in the primitive cell, and didn't keep that symmetry.", "The magnetic order is undecided, since a start with parallel spins from this structure ends lower.", "Against the structure on which the magnetic orders were first compared, the lowest one's relaxation strains the crystal by up to 5.3% and shifts atoms by up to 0.54 Å.", "Relaxed from the crystal's structure, a start with parallel spins ends as low or lower, so the magnetic order is in doubt."]}, "run_times": {"this_property": ["Our DFT code, r²SCAN+U single point with Bader charges (32 atoms, 128 k-points, spin-polarised): 7.0 min on 16 vCPUs (AMD EPYC)."]}}